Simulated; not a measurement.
{"formula": "CsFeScTe3", "space_group": "P2_1/m", "property": "magnetic ground state among collinear orders", "method": {"name": "r²SCAN+rVV10", "program": "dft", "known_error": "On insulators without a U in our tests, it told rightly whether a magnet has a net moment or is an antiferromagnet in 124 of 135, missed measured ordered moments by 0.4 μB on average, and gave an order to 9 of 22 that really have none. Its competing phases and elements may have used any of our builds. Put on one zero, their energies agreed within 0.13 meV per atom in nine of ten, but about one magnetic run in fifty ended in another state."}, "notes": ["The moments are spins alone, and a site's is that within a sphere whose radius is about 0.4 of its atom's shortest bond.", "A label such as Te1 counts that element's sites, in the structure's order.", "The values with spin–orbit coupling rest on a further run, with no atom moved and the spins started along c. All the others leave it out.", "r²SCAN's large moments can open a gap in a chalcogenide or pnictide of Fe, Co or Ni that is really a metal, as FeSe is, though a real gap may also be over twice as wide.", "r²SCAN puts the magnetic metals Cr, Fe and Co too low in energy beside many of their compounds, so this crystal's energy above the hull may be too high."], "caution": "Some of these results are doubtful; see the notes after them.", "values": {"magnetic_order": "antiferromagnetic", "kind_of_order_is_decided_in_this_method": false, "net_moment_μB_per_formula_unit": 0.0, "site_moments_μB": {"Fe": [3.35, -3.35], "Te1": [0.05, -0.05], "Te3": [0.11, -0.11]}, "with_spin_orbit": {"sizes_of_spin_moments_μB": {"Fe": 3.33}}, "without_it_on_the_same_k_points": {"sizes_of_spin_moments_μB": {"Fe": 3.35}}, "list_of_orders": [{"order": "the ground state's order (spins opposed in none of the Fe–Fe pairs at 2.70 Å, all at 9.67 Å and all at 9.89 Å)", "energy_meV_per_magnetic_atom": -11.5}, {"order": "spins opposed in none of the Fe–Fe pairs at 2.70 Å, none at 9.67 Å and all at 9.89 Å", "energy_meV_per_magnetic_atom": -10.5}, {"order": "spins opposed in none of the Fe–Fe pairs at 2.70 Å, all at 9.67 Å and none at 9.89 Å", "energy_meV_per_magnetic_atom": -1.1}, {"order": "parallel spins", "energy_meV_per_magnetic_atom": 0}, {"order": "spins opposed in all of the Fe–Fe pairs at 2.70 Å, all at 9.67 Å and all at 9.89 Å", "energy_meV_per_magnetic_atom": 194}]}, "structure": {"cell": {"a": 10.201, "b": 4.189, "c": 10.547, "beta": 113.76}, "sites": [["Cs", "2e", 0.2124, 0.25, 0.2385], ["Fe", "2e", 0.0658, 0.25, 0.5817], ["Sc", "2e", 0.6643, 0.25, 0.1404], ["Te", "2e", 0.1276, 0.25, 0.8494], ["Te", "2e", 0.5267, 0.25, 0.8432], ["Te", "2e", 0.7839, 0.25, 0.4536]], "relaxed_in": "r²SCAN+rVV10", "starting_structure": "a calculated one from the Open Quantum Materials Database"}, "ground_state": {"method": "r²SCAN+rVV10", "program": "dft", "energy_above_hull_meV_per_atom": 24}, "notes_on_the_results": {"notes": ["Its opposed spins lie so far apart that its lead over parallel ones probably comes from another filling of the orbitals, and not from their coupling, so the kind of order isn't decided.", "By their coarse meshes of k-points, the list's energies can be several meV off.", "Spins are parallel out to 8.38 Å, and opposed in all of the Fe–Fe pairs at 9.67 Å and in all at 9.89 Å. The spins form (001) layers 1.6 to 8.1 Å apart, two up and two down.", "This is the lowest state found from ten collinear starts. The list's distances and energies, per Fe, are from rougher runs with fewer k-points, on the structure relaxed from parallel spins. With the full k-points, and relaxed only where that promised a gain, this state lies 11.6 meV per Fe below parallel spins. Relaxing this order promised next to no gain, so its structure is the one to which the parallel start relaxed. The list leaves out further states, from +42 up.", "The ground state's band edges weren't searched for again with spin–orbit coupling, so its gap with that may be too wide."]}}